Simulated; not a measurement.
{"material": "amorphous Si₀.₉La₀.₁O₁.₄₂N₀.₃₅ on GaAs", "family": "amorphous insulators on silicon, germanium and other cubic channels", "design": {"channel": "GaAs", "host": "Si", "guest": "La", "share": 0.1, "nitrogen": 0.2}, "what": "one periodic stack of amorphous Si₀.₉La₀.₁O₁.₄₂N₀.₃₅ and GaAs(001), with two interfaces", "formula": "Ga48La5As40N21O84Si48", "method": "A stack is periodic, with two abrupt interfaces on GaAs(001), and has no native oxide, interlayer, hydrogen or fixed charge. Both of the channel's faces end in Ga. The insulator has just enough extra anions to take the electrons of the faces' cut bonds. The insulator was melted and quenched between the faces by the learned potential PET-MAD, with every mass set to 25 u, under restraints that keep the channel whole, its back bonds free of anions, the anions apart and the film unpolarised. Then r²SCAN relaxed it for up to about eight steps at one k-point, with the channel's inner planes held, and lined up the two sides by the potentials at their atoms. The insulator's edges are medians over 6 cells of the glass alone, which PET-MAD quenched and r²SCAN relaxed. They are from PBE0 with 1/ε∞ of exact exchange, in one snapshot of PET-MAD's zero-point and 300 K vibrations. The channel's edges are HSE06's at r²SCAN's lattice, with the valence edge raised as spin–orbit coupling raises r²SCAN's. The code is our DFT code, but for the channel's lattice and spin–orbit shift and the glass's ε∞, which are VASP's.", "check_against_measurements": {"summary": "This method failed its check, against internal photoemission from one group on 12 channels and photoemission from seven groups on silicon. Between channels, a change in the insulator's conduction edge over the channel's valence edge was 0.68 eV off (root mean square), where 0.5 was allowed and predicting no change gives 0.70. A change of insulator was 0.69 eV off for electrons, against 0.64, and 0.87 for holes, against 0.92. Without silica, both were about twice as far off as predicting no change. Against internal photoemission, the conduction edges of insulators other than silica lay 0.5 eV too low on silicon, on average, and 0.5 eV too high on germanium. Barriers for holes were 0.7 eV too high on average, and Al₂O₃'s and HfO₂'s on silicon 0.9 to 2.3 eV too high. Nine of the alloy channels weren't compared, SiGe among them. The channel's gap, which the barrier for electrons subtracts, is unchecked, as are the density, the permittivity and the bonds.", "properties": {}}, "caveats": ["The potential feels no long-range field, and it sets where the ions near the interface end up, and so the interface's dipole. Melting eight pairs again in r²SCAN moved their mean barriers by up to 0.7 eV, and the standard errors leave that out.", "A stack has a gap if r²SCAN gives it over 0.3 eV at its one k-point. The others are averaged in, and the mean is unsound if they are the majority.", "By our own rule, a cell is partly crystallised if its cations' strongest Bragg peak is over half a perfect crystal's. Glassy ones have 0.15 to 0.4 of it, and some lie between.", "The hybrid's gaps of these glasses can miss those of real films by about 2 eV either way. Silica's is 9.9 eV against a measured 8.9 (Afanas'ev and Stesmans, 2000)."], "this_stack": {"electron_barrier_ev": 3.024, "hole_barrier_ev": 2.713, "r2scan_gap_at_one_k_point_ev": 1.114}, "mean_of_all_stacks": {"electron_barrier_ev": 3.13, "hole_barrier_ev": 2.609, "percent_with_a_gap": 80.0}, "partly_crystallised": false, "strongest_bragg_peak_of_the_cations": 0.161, "mean_atom_of_the_channel_faces": {"bonds_to_insulator_anions": 1.812, "bonds_to_insulator_cations": 0.312, "bonds_along_the_face": 0.0, "share_with_under_four_bonds": 0.25}, "largest_force_left_ev_angstrom": 0.044, "quench_ps": 13.8, "structure_from_learned_potential": {"lattice_angstrom": [[11.336, 0.0, 0.0], [0.0, 11.336, 0.0], [0.0, 0.0, 32.851]], "sites_fractional": [["Ga", 0.0102, 0.006, 0.4246], ["Ga", 0.2174, 0.2268, 0.4546], ["Ga", 0.0631, 0.5655, 0.4261], ["Ga", 0.2588, 0.7734, 0.4254], ["Ga", 0.4518, 0.9832, 0.4192], ["Ga", 0.7263, 0.2425, 0.4211], ["Ga", 0.5147, 0.5303, 0.4379], ["Ga", 0.7186, 0.7478, 0.4328], ["As", 0.1391, 0.3774, 0.397], ["As", 0.3616, 0.1486, 0.3882], ["As", 0.1243, 0.878, 0.3812], ["As", 0.382, 0.6313, 0.3892], ["As", 0.6165, 0.3921, 0.3882], ["As", 0.8765, 0.1307, 0.3855], ["As", 0.6166, 0.8791, 0.3858], ["As", 0.8798, 0.6408, 0.3934], ["Ga", 0.0068, 0.2612, 0.3464], ["Ga", 0.256, 0.0093, 0.3438], ["Ga", 0.9986, 0.7503, 0.3433], ["Ga", 0.2554, 0.4996, 0.3474], ["Ga", 0.5003, 0.253, 0.345], ["Ga", 0.7508, 0.0014, 0.3441], ["Ga", 0.4996, 0.7499, 0.3431], ["Ga", 0.7567, 0.5057, 0.347], ["As", 0.125, 0.125, 0.302], ["As", 0.375, 0.375, 0.302], ["As", 0.125, 0.625, 0.302], ["As", 0.375, 0.875, 0.302], ["As", 0.625, 0.125, 0.302], ["As", 0.875, 0.375, 0.302], ["As", 0.625, 0.625, 0.302], ["As", 0.875, 0.875, 0.302], ["Ga", 0.0, 0.0, 0.2588], ["Ga", 0.25, 0.25, 0.2588], ["Ga", 0.0, 0.5, 0.2588], ["Ga", 0.25, 0.75, 0.2588], ["Ga", 0.5, 0.0, 0.2588], ["Ga", 0.75, 0.25, 0.2588], ["Ga", 0.5, 0.5, 0.2588], ["Ga", 0.75, 0.75, 0.2588], ["As", 0.125, 0.375, 0.2157], ["As", 0.375, 0.125, 0.2157], ["As", 0.125, 0.875, 0.2157], ["As", 0.375, 0.625, 0.2157], ["As", 0.625, 0.375, 0.2157], ["As", 0.875, 0.125, 0.2157], ["As", 0.625, 0.875, 0.2157], ["As", 0.875, 0.625, 0.2157], ["Ga", 0.0, 0.25, 0.1725], ["Ga", 0.25, 0.0, 0.1725], ["Ga", 0.0, 0.75, 0.1725], ["Ga", 0.25, 0.5, 0.1725], ["Ga", 0.5, 0.25, 0.1725], ["Ga", 0.75, 0.0, 0.1725], ["Ga", 0.5, 0.75, 0.1725], ["Ga", 0.75, 0.5, 0.1725], ["As", 0.125, 0.125, 0.1294], ["As", 0.375, 0.375, 0.1294], ["As", 0.125, 0.625, 0.1294], ["As", 0.375, 0.875, 0.1294], ["As", 0.625, 0.125, 0.1294], ["As", 0.875, 0.375, 0.1294], ["As", 0.625, 0.625, 0.1294], ["As", 0.875, 0.875, 0.1294], ["Ga", 0.0035, 0.0058, 0.0853], ["Ga", 0.2454, 0.2521, 0.0874], ["Ga", 0.0022, 0.497, 0.0852], ["Ga", 0.2488, 0.75, 0.088], ["Ga", 0.5071, 0.9946, 0.0889], ["Ga", 0.7568, 0.2446, 0.0845], ["Ga", 0.5112, 0.4948, 0.0851], ["Ga", 0.7559, 0.7406, 0.0869], ["As", 0.1264, 0.3699, 0.0381], ["As", 0.3794, 0.1245, 0.0512], ["As", 0.1344, 0.8805, 0.0465], ["As", 0.3835, 0.6325, 0.0443], ["As", 0.6423, 0.3722, 0.0407], ["As", 0.8897, 0.1339, 0.0355], ["As", 0.6279, 0.8678, 0.0456], ["As", 0.8735, 0.6132, 0.0433], ["Ga", 0.994, 0.2886, 0.9818], ["Ga", 0.2861, 0.9872, 0.0069], ["Ga", 0.9965, 0.758, 0.0095], ["Ga", 0.2894, 0.478, 0.0079], ["Ga", 0.4937, 0.2508, 0.0092], ["Ga", 0.7929, 0.9564, 0.012], ["Ga", 0.4952, 0.7602, 0.9986], ["Ga", 0.7647, 0.4889, 0.99], ["O", 0.522, 0.6564, 0.714], ["N", 0.6822, 0.2783, 0.5352], ["Si", 0.4426, 0.4867, 0.5268], ["O", 0.5435, 0.2271, 0.7708], ["O", 0.5717, 0.5751, 0.8845], ["Si", 0.9772, 0.4834, 0.7594], ["Si", 0.8066, 0.3501, 0.5177], ["La", 0.974, 0.1071, 0.7567], ["O", 0.1943, 0.7155, 0.8984], ["O", 0.3001, 0.5465, 0.8456], ["O", 0.9298, 0.3227, 0.5394], ["Si", 0.2104, 0.3124, 0.743], ["Si", 0.7385, 0.3554, 0.644], ["La", 0.5304, 0.8012, 0.5162], ["Si", 0.8461, 0.7679, 0.6499], ["O", 0.3763, 0.9264, 0.6295], ["O", 0.4394, 0.9163, 0.8324], ["Si", 0.3488, 0.016, 0.816], ["O", 0.0765, 0.9397, 0.7738], ["O", 0.1827, 0.9379, 0.5129], ["Si", 0.3544, 0.2425, 0.6754], ["O", 0.7092, 0.2165, 0.6529], ["Si", 0.1323, 0.8896, 0.8155], ["O", 0.2082, 0.0552, 0.9662], ["O", 0.1898, 0.3451, 0.8528], ["N", 0.3206, 0.3613, 0.9092], ["Si", 0.4506, 0.6719, 0.6723], ["La", 0.1691, 0.7489, 0.528], ["N", 0.4915, 0.2844, 0.6628], ["O", 0.1191, 0.6913, 0.9797], ["La", 0.1005, 0.7839, 0.7321], ["O", 0.8862, 0.4907, 0.7203], ["O", 0.7186, 0.6338, 0.7452], ["O", 0.8041, 0.2685, 0.4748], ["Si", 0.1817, 0.2747, 0.616], ["O", 0.3417, 0.7581, 0.6869], ["Si", 0.578, 0.3055, 0.5724], ["Si", 0.4543, 0.837, 0.5999], ["Si", 0.9845, 0.886, 0.8903], ["O", 0.3792, 0.1333, 0.7057], ["N", 0.9534, 0.0822, 0.6213], ["Si", 0.6083, 0.647, 0.9266], ["O", 0.0761, 0.2773, 0.6483], ["Si", 0.7635, 0.5552, 0.7058], ["O", 0.0024, 0.9525, 0.7013], ["N", 0.0633, 0.3053, 0.9268], ["Si", 0.2741, 0.0664, 0.7301], ["Si", 0.5681, 0.8872, 0.8139], ["Si", 0.9249, 0.0157, 0.6655], ["N", 0.5026, 0.748, 0.941], ["Si", 0.276, 0.474, 0.6631], ["O", 0.4604, 0.3611, 0.5515], ["Si", 0.322, 0.4149, 0.8592], ["N", 0.8379, 0.9228, 0.9036], ["Si", 0.8194, 0.939, 0.4961], ["O", 0.092, 0.9651, 0.907], ["O", 0.1087, 0.4603, 0.5462], ["N", 0.2726, 0.3582, 0.6965], ["O", 0.7474, 0.6972, 0.5305], ["O", 0.155, 0.6697, 0.4559], ["O", 0.5515, 0.1765, 0.5938], ["O", 0.2396, 0.9571, 0.6986], ["O", 0.1388, 0.2454, 0.5699], ["Si", 0.4349, 0.2717, 0.8007], ["O", 0.1126, 0.2951, 0.4896], ["O", 0.8614, 0.889, 0.5392], ["O", 0.1747, 0.8136, 0.6415], ["O", 0.2849, 0.192, 0.635], ["O", 0.5056, 0.7381, 0.6332], ["O", 0.6372, 0.563, 0.9657], ["O", 0.2211, 0.9848, 0.8356], ["Si", 0.5748, 0.4369, 0.8685], ["Si", 0.8417, 0.4002, 0.8427], ["O", 0.5989, 0.0044, 0.7884], ["Si", 0.0984, 0.6805, 0.9314], ["O", 0.3173, 0.5433, 0.5462], ["O", 0.4217, 0.9137, 0.9828], ["O", 0.8759, 0.341, 0.6336], ["Si", 0.8171, 0.1399, 0.8362], ["O", 0.9873, 0.7151, 0.6566], ["Si", 0.6141, 0.7325, 0.7407], ["O", 0.4745, 0.2014, 0.9563], ["O", 0.984, 0.6969, 0.5431], ["O", 0.5632, 0.8885, 0.5748], ["N", 0.2385, 0.4173, 0.6161], ["O", 0.0323, 0.6117, 0.7677], ["N", 0.8864, 0.4101, 0.9624], ["Si", 0.1191, 0.6819, 0.6399], ["O", 0.7129, 0.0917, 0.8658], ["O", 0.3434, 0.9463, 0.911], ["O", 0.9073, 0.1568, 0.6905], ["O", 0.8662, 0.2642, 0.8528], ["N", 0.1726, 0.1679, 0.7416], ["O", 0.1927, 0.7698, 0.7986], ["O", 0.1477, 0.0707, 0.4468], ["Si", 0.5792, 0.1676, 0.6426], ["N", 0.5515, 0.5825, 0.5347], ["N", 0.4219, 0.5264, 0.6592], ["N", 0.8061, 0.9109, 0.6664], ["O", 0.0879, 0.3886, 0.7526], ["Si", 0.6439, 0.1232, 0.7672], ["N", 0.3468, 0.8993, 0.4552], ["O", 0.1811, 0.5863, 0.6717], ["O", 0.3356, 0.9954, 0.7672], ["O", 0.3674, 0.7852, 0.5644], ["O", 0.7335, 0.7155, 0.9194], ["Si", 0.0734, 0.3242, 0.5349], ["N", 0.6344, 0.6297, 0.4605], ["Si", 0.8406, 0.7979, 0.935], ["O", 0.0241, 0.8459, 0.8444], ["O", 0.782, 0.4855, 0.5082], ["O", 0.5585, 0.3683, 0.912], ["Si", 0.9783, 0.4321, 0.9219], ["O", 0.4102, 0.3946, 0.9826], ["O", 0.2267, 0.1465, 0.8949], ["Si", 0.695, 0.1781, 0.4962], ["Si", 0.542, 0.4277, 0.6545], ["Si", 0.4407, 0.3285, 0.937], ["Si", 0.2892, 0.8738, 0.6629], ["O", 0.7003, 0.4212, 0.845], ["Si", 0.6795, 0.9665, 0.6899], ["Si", 0.2515, 0.0066, 0.4781], ["O", 0.0756, 0.5385, 0.9224], ["O", 0.9232, 0.0564, 0.8249], ["Si", 0.7004, 0.9609, 0.886], ["N", 0.6781, 0.4498, 0.6816], ["O", 0.9153, 0.4692, 0.878], ["N", 0.8627, 0.8351, 0.9843], ["Si", 0.2106, 0.5058, 0.5764], ["O", 0.3895, 0.1507, 0.8236], ["N", 0.4617, 0.3771, 0.8378], ["O", 0.759, 0.1752, 0.7908], ["O", 0.6972, 0.0739, 0.724], ["O", 0.5706, 0.7714, 0.7852], ["O", 0.7779, 0.6635, 0.6732], ["Si", 0.6788, 0.5869, 0.5092], ["O", 0.587, 0.9603, 0.9181], ["N", 0.6291, 0.4011, 0.6098], ["O", 0.828, 0.7547, 0.6021], ["O", 0.6171, 0.1616, 0.4557], ["O", 0.9281, 0.9426, 0.4655], ["Si", 0.8607, 0.7543, 0.5543], ["O", 0.5845, 0.0312, 0.6589], ["O", 0.3235, 0.3277, 0.7749], ["O", 0.1556, 0.6306, 0.5955], ["O", 0.6286, 0.8533, 0.7143], ["Si", 0.2195, 0.0222, 0.9188], ["La", 0.1216, 0.6167, 0.8429], ["Si", 0.1897, 0.2828, 0.8995], ["N", 0.973, 0.753, 0.9161], ["Si", 0.9481, 0.2139, 0.6447], ["O", 0.757, 0.0606, 0.5103], ["O", 0.9007, 0.4374, 0.7991], ["O", 0.3214, 0.1305, 0.4849], ["Si", 0.4625, 0.8946, 0.9334], ["O", 0.6619, 0.869, 0.8499], ["O", 0.7136, 0.863, 0.4745], ["O", 0.4237, 0.4618, 0.478]]}, "structure_after_r2scan": {"lattice_angstrom": [[11.336, 0.0, 0.0], [0.0, 11.336, 0.0], [0.0, 0.0, 32.851]], "sites_fractional": [["Ga", 0.0068, 0.003, 0.4267], ["Ga", 0.2166, 0.2219, 0.4539], ["Ga", 0.0636, 0.5649, 0.4267], ["Ga", 0.2603, 0.7739, 0.4257], ["Ga", 0.4586, 0.9864, 0.4214], ["Ga", 0.7194, 0.2324, 0.4195], ["Ga", 0.5065, 0.5224, 0.4375], ["Ga", 0.7149, 0.7374, 0.4322], ["As", 0.1387, 0.3782, 0.3972], ["As", 0.3603, 0.1453, 0.3884], ["As", 0.121, 0.8764, 0.3822], ["As", 0.3802, 0.6305, 0.3889], ["As", 0.6131, 0.3872, 0.3882], ["As", 0.8763, 0.1274, 0.3857], ["As", 0.6164, 0.8762, 0.3863], ["As", 0.8788, 0.6361, 0.3937], ["Ga", 0.0067, 0.2612, 0.3469], ["Ga", 0.2534, 0.007, 0.3444], ["Ga", 0.9966, 0.7479, 0.3437], ["Ga", 0.2537, 0.4994, 0.3472], ["Ga", 0.4977, 0.2503, 0.3449], ["Ga", 0.7498, 0.999, 0.3443], ["Ga", 0.4989, 0.7495, 0.3432], ["Ga", 0.7548, 0.5026, 0.3473], ["As", 0.125, 0.125, 0.302], ["As", 0.375, 0.375, 0.302], ["As", 0.125, 0.625, 0.302], ["As", 0.375, 0.875, 0.302], ["As", 0.625, 0.125, 0.302], ["As", 0.875, 0.375, 0.302], ["As", 0.625, 0.625, 0.302], ["As", 0.875, 0.875, 0.302], ["Ga", 0.0, 0.0, 0.2588], ["Ga", 0.25, 0.25, 0.2588], ["Ga", 0.0, 0.5, 0.2588], ["Ga", 0.25, 0.75, 0.2588], ["Ga", 0.5, 0.0, 0.2588], ["Ga", 0.75, 0.25, 0.2588], ["Ga", 0.5, 0.5, 0.2588], ["Ga", 0.75, 0.75, 0.2588], ["As", 0.125, 0.375, 0.2157], ["As", 0.375, 0.125, 0.2157], ["As", 0.125, 0.875, 0.2157], ["As", 0.375, 0.625, 0.2157], ["As", 0.625, 0.375, 0.2157], ["As", 0.875, 0.125, 0.2157], ["As", 0.625, 0.875, 0.2157], ["As", 0.875, 0.625, 0.2157], ["Ga", 0.0, 0.25, 0.1725], ["Ga", 0.25, 0.0, 0.1725], ["Ga", 0.0, 0.75, 0.1725], ["Ga", 0.25, 0.5, 0.1725], ["Ga", 0.5, 0.25, 0.1725], ["Ga", 0.75, 0.0, 0.1725], ["Ga", 0.5, 0.75, 0.1725], ["Ga", 0.75, 0.5, 0.1725], ["As", 0.125, 0.125, 0.1294], ["As", 0.375, 0.375, 0.1294], ["As", 0.125, 0.625, 0.1294], ["As", 0.375, 0.875, 0.1294], ["As", 0.625, 0.125, 0.1294], ["As", 0.875, 0.375, 0.1294], ["As", 0.625, 0.625, 0.1294], ["As", 0.875, 0.875, 0.1294], ["Ga", 0.0033, 0.0046, 0.0852], ["Ga", 0.2438, 0.2526, 0.0871], ["Ga", 0.9998, 0.4982, 0.0845], ["Ga", 0.248, 0.7495, 0.0877], ["Ga", 0.5045, 0.9961, 0.0886], ["Ga", 0.7562, 0.2445, 0.0844], ["Ga", 0.5087, 0.4951, 0.0853], ["Ga", 0.7537, 0.7423, 0.0861], ["As", 0.1202, 0.3675, 0.0378], ["As", 0.3727, 0.1213, 0.0504], ["As", 0.1296, 0.8762, 0.0457], ["As", 0.3794, 0.6288, 0.0441], ["As", 0.6358, 0.3701, 0.0411], ["As", 0.887, 0.1315, 0.0353], ["As", 0.6211, 0.8674, 0.0446], ["As", 0.8667, 0.6112, 0.0423], ["Ga", 0.9837, 0.2834, 0.9823], ["Ga", 0.2779, 0.9847, 0.0057], ["Ga", 0.989, 0.7564, 0.0082], ["Ga", 0.2823, 0.4751, 0.0075], ["Ga", 0.4865, 0.2497, 0.0094], ["Ga", 0.7858, 0.9563, 0.0107], ["Ga", 0.4869, 0.7569, 0.9982], ["Ga", 0.7523, 0.4839, 0.9897], ["O", 0.5045, 0.6396, 0.7131], ["N", 0.6659, 0.266, 0.5329], ["Si", 0.429, 0.4747, 0.525], ["O", 0.5262, 0.2121, 0.7693], ["O", 0.5569, 0.5647, 0.8844], ["Si", 0.9619, 0.4666, 0.758], ["Si", 0.7927, 0.3356, 0.5164], ["La", 0.9579, 0.0924, 0.7543], ["O", 0.1782, 0.708, 0.8968], ["O", 0.2892, 0.5349, 0.8467], ["O", 0.9162, 0.3058, 0.5374], ["Si", 0.1939, 0.2945, 0.7414], ["Si", 0.7225, 0.3388, 0.642], ["La", 0.5235, 0.7916, 0.5148], ["Si", 0.8315, 0.7512, 0.6491], ["O", 0.3614, 0.9081, 0.6281], ["O", 0.4223, 0.901, 0.8311], ["Si", 0.3322, 0.0011, 0.8143], ["O", 0.0586, 0.9244, 0.7722], ["O", 0.1827, 0.9314, 0.5121], ["Si", 0.3379, 0.2249, 0.6737], ["O", 0.6924, 0.1999, 0.6508], ["Si", 0.1149, 0.8764, 0.814], ["O", 0.1933, 0.0471, 0.9655], ["O", 0.1741, 0.3362, 0.853], ["N", 0.3076, 0.3475, 0.9089], ["Si", 0.4336, 0.6538, 0.6712], ["La", 0.1611, 0.7437, 0.5284], ["N", 0.4745, 0.2672, 0.6609], ["O", 0.1079, 0.685, 0.9782], ["La", 0.0859, 0.7674, 0.7302], ["O", 0.8688, 0.4726, 0.7197], ["O", 0.7026, 0.6193, 0.7436], ["O", 0.7911, 0.2528, 0.4737], ["Si", 0.1666, 0.2577, 0.6139], ["O", 0.3248, 0.7404, 0.6856], ["Si", 0.5615, 0.2912, 0.5702], ["Si", 0.4409, 0.819, 0.599], ["Si", 0.968, 0.8754, 0.8892], ["O", 0.3633, 0.1161, 0.7041], ["N", 0.9371, 0.0643, 0.6192], ["Si", 0.5928, 0.6368, 0.9264], ["O", 0.0602, 0.2604, 0.646], ["Si", 0.7469, 0.5382, 0.7045], ["O", 0.9873, 0.9358, 0.6989], ["N", 0.0502, 0.2974, 0.9274], ["Si", 0.2586, 0.0489, 0.7284], ["Si", 0.5512, 0.8726, 0.8125], ["Si", 0.9085, 0.999, 0.6634], ["N", 0.4873, 0.7385, 0.9408], ["Si", 0.2598, 0.4562, 0.6615], ["O", 0.4449, 0.3479, 0.5491], ["Si", 0.3084, 0.4019, 0.8589], ["N", 0.821, 0.9119, 0.9023], ["Si", 0.8105, 0.9312, 0.4969], ["O", 0.0748, 0.9547, 0.9068], ["O", 0.0941, 0.4436, 0.5446], ["N", 0.256, 0.3405, 0.695], ["O", 0.7375, 0.683, 0.5299], ["O", 0.1546, 0.6701, 0.4558], ["O", 0.5348, 0.1617, 0.5913], ["O", 0.224, 0.9393, 0.697], ["O", 0.1239, 0.2279, 0.5679], ["Si", 0.4181, 0.2572, 0.7995], ["O", 0.1011, 0.2799, 0.4876], ["O", 0.847, 0.8784, 0.5402], ["O", 0.1591, 0.7957, 0.6397], ["O", 0.2681, 0.174, 0.6334], ["O", 0.4899, 0.7197, 0.6322], ["O", 0.6213, 0.5527, 0.9657], ["O", 0.2039, 0.9718, 0.8339], ["Si", 0.5595, 0.4269, 0.8672], ["Si", 0.8262, 0.3887, 0.8419], ["O", 0.5833, 0.9902, 0.7874], ["Si", 0.0838, 0.6722, 0.9301], ["O", 0.303, 0.5289, 0.5445], ["O", 0.4116, 0.9078, 0.9821], ["O", 0.8594, 0.323, 0.6312], ["Si", 0.7997, 0.1278, 0.8339], ["O", 0.9729, 0.698, 0.6564], ["Si", 0.5968, 0.7169, 0.739], ["O", 0.4648, 0.1947, 0.9574], ["O", 0.9741, 0.6887, 0.5412], ["O", 0.5506, 0.8727, 0.5747], ["N", 0.2237, 0.4003, 0.6142], ["O", 0.02, 0.5936, 0.7656], ["N", 0.8757, 0.4047, 0.9633], ["Si", 0.1033, 0.6639, 0.6386], ["O", 0.6953, 0.0785, 0.8632], ["O", 0.3265, 0.9357, 0.9107], ["O", 0.8909, 0.1405, 0.688], ["O", 0.8457, 0.2519, 0.8518], ["N", 0.1572, 0.1501, 0.7402], ["O", 0.1755, 0.7563, 0.7976], ["O", 0.1489, 0.0645, 0.4463], ["Si", 0.5624, 0.1514, 0.6402], ["N", 0.5396, 0.5689, 0.5326], ["N", 0.4055, 0.5085, 0.6584], ["N", 0.7896, 0.8944, 0.6651], ["O", 0.0693, 0.3682, 0.7513], ["Si", 0.6266, 0.1082, 0.7653], ["N", 0.3504, 0.8977, 0.4554], ["O", 0.1654, 0.5687, 0.6704], ["O", 0.3203, 0.9785, 0.7656], ["O", 0.356, 0.7681, 0.5629], ["O", 0.7184, 0.7061, 0.9212], ["Si", 0.0601, 0.3078, 0.5329], ["N", 0.6269, 0.6213, 0.4597], ["Si", 0.8258, 0.7902, 0.9351], ["O", 0.0078, 0.8343, 0.8436], ["O", 0.7702, 0.4711, 0.5065], ["O", 0.5453, 0.358, 0.9108], ["Si", 0.9645, 0.4236, 0.9216], ["O", 0.4011, 0.3903, 0.9821], ["O", 0.2088, 0.1355, 0.8939], ["Si", 0.6804, 0.1646, 0.4944], ["Si", 0.5256, 0.4104, 0.653], ["Si", 0.4289, 0.3196, 0.9367], ["Si", 0.2734, 0.8561, 0.6612], ["O", 0.6855, 0.4142, 0.8438], ["Si", 0.6621, 0.9501, 0.6879], ["Si", 0.2521, 0.0024, 0.478], ["O", 0.0612, 0.5303, 0.9213], ["O", 0.9072, 0.0455, 0.8232], ["Si", 0.6837, 0.9486, 0.8841], ["N", 0.6626, 0.4332, 0.6798], ["O", 0.9, 0.4561, 0.8776], ["N", 0.853, 0.8323, 0.984], ["Si", 0.1962, 0.4897, 0.5745], ["O", 0.3734, 0.1357, 0.8223], ["N", 0.4467, 0.363, 0.8368], ["O", 0.7422, 0.1618, 0.7884], ["O", 0.6791, 0.0571, 0.7223], ["O", 0.5543, 0.7571, 0.7836], ["O", 0.7632, 0.6458, 0.6717], ["Si", 0.6683, 0.5742, 0.508], ["O", 0.5706, 0.9499, 0.9164], ["N", 0.6124, 0.3842, 0.6083], ["O", 0.8181, 0.7361, 0.6012], ["O", 0.6068, 0.1451, 0.4527], ["O", 0.9231, 0.9483, 0.4687], ["Si", 0.8498, 0.7419, 0.5535], ["O", 0.5672, 0.0152, 0.6569], ["O", 0.3051, 0.3125, 0.7742], ["O", 0.1404, 0.6137, 0.5941], ["O", 0.6107, 0.8368, 0.7122], ["Si", 0.2024, 0.0119, 0.9181], ["La", 0.1097, 0.603, 0.8418], ["Si", 0.175, 0.2722, 0.8993], ["N", 0.9572, 0.7439, 0.916], ["Si", 0.9325, 0.1962, 0.6419], ["O", 0.7367, 0.0469, 0.5108], ["O", 0.8871, 0.4253, 0.7987], ["O", 0.32, 0.1273, 0.4854], ["Si", 0.4471, 0.885, 0.9323], ["O", 0.6446, 0.8544, 0.8488], ["O", 0.7117, 0.8512, 0.4737], ["O", 0.4104, 0.4516, 0.4759]]}, "definitions": "The barrier for holes is the channel's valence edge less the insulator's, and that for electrons is the insulator's conduction edge less the channel's. By our own rule, the glass's valence edge passes over one filled level for every 20 anions, which in oxides usually puts it 0.2 to 0.7 eV under the highest, and with nitrogen can put it further. Its conduction edge passes over up to as many empty levels that are spread over fewer than ten atoms.", "run_times": ["r²SCAN and HSE06 on the channel's crystal in our DFT code (8 atoms): 46 s on 16 vCPUs (Intel Xeon).", "melt, quench and vibrations of the glass with PET-MAD, 6 runs (111 atoms): 949 to 2,438 s each on 4 vCPUs (AMD EPYC, Intel Xeon).", "r²SCAN relaxation of the glass in our DFT code, 6 runs (111 atoms): 104 to 341 s each on 16 vCPUs (AMD EPYC, Intel Xeon).", "levels of the glass in our DFT code, once with HSE06 and twice with dielectric-dependent PBE0, 6 runs (111 atoms): 205 to 1,278 s each on 16 vCPUs (AMD EPYC, Intel Xeon).", "melt and quench of the insulator on the channel with PET-MAD, 10 runs (246 atoms): 539 to 1,378 s each on 16 vCPUs (AMD EPYC, Intel Xeon).", "r²SCAN relaxation of the stack in our DFT code, 10 runs (246 atoms): 223 to 538 s each on 16 vCPUs (AMD EPYC, Intel Xeon)."]}